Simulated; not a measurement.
{"pair": "Al–S", "atomic_numbers": [13, 16], "series": ["Short-range repulsion between Al and another atom", "Short-range repulsion between S and another atom"], "about": "The energy of two neutral atoms as they're pushed together, over that of the separate atoms in the same method. It sets how an ion scatters and slows in plasma etching, sputtering and implantation. Each value is that of the lowest electronic state found with the nuclei at rest. A real collision can be too fast to stay in that state, and can eject electrons, and in a solid the neighbours change the last few eV.", "method": "All-electron calculations in PySCF, spin-unrestricted, with scalar relativity (spin-free X2C), Gaussian nuclei, density fitting and no spin–orbit coupling. The basis is Dyall's uncontracted all-electron triple-zeta one, to which we added even-tempered diffuse functions, and d and f functions in its gaps. It has no counterpoise correction. Of the functionals, r²SCAN is the main one, and only ωB97M-V has a term for dispersion.", "search": "At each distance r²SCAN searched the spins and the numbers of filled σ, π, δ and φ orbitals, in the like double-zeta basis, with real orbitals and the symmetry C2v. It moved one electron at a time, tried the neighbouring distances' configurations and orbitals, and tried opposite spins on the two atoms. The other methods ranked up to twelve of its configurations within 2 eV of its lowest, in that basis. Its own lowest few and each of theirs were then run in the triple-zeta basis, where each method gives its lowest. They all start from r²SCAN's orbitals, so they can miss a state that it puts higher or lacks, as where Hartree–Fock would part the two spins further, or slide into another of the same symmetry. No solution's stability was tested, so one may be a saddle point, and too high. For each free atom, up to eight within 2 eV were run in every method. A d-block atom was also run from every high-spin filling of its s and d orbitals, and of their hybrids. Under about 100 eV, Hartree–Fock then made a like search of its own for the pair, and gives the lower of its two results. MP2 and CCSD(T) weren't run on that search's states.", "correlated_methods": "CCSD(T) is unrestricted MP2 in the triple-zeta basis, plus the difference between CCSD(T) and MP2 in the double-zeta one, without its highest empty orbitals. For the pair it's the lowest over the configurations that are lowest in r²SCAN, ωB97M-V or MP2. A run with an amplitude over 0.6 has broken down, and isn't counted, for the pair or for an atom. CCSD(T) also needs the same Hartree–Fock determinant in both bases. So under 100 eV it isn't given where a jump in the difference between their MP2 correlation energies suggests otherwise, as at about 0.2% of points. MP2 and CCSD(T) correlate all 29 electrons.", "formulas": "ZBL, Kr–C and Molière aren't calculations of this pair. They're the general screened Coulomb formulas that simulators of sputtering and implantation use, with the last two on Firsov's screening length, as in SDTrimSP's manual (Mutzke et al., report IPP 2019-02).", "numerical_checks": "A sample of 89 pairs was searched again, about twice as widely. Atoms with open d shells are the hardest to search, and there is one such atom in 39 of those pairs, and two in 14. Of the sample's 1845 distances, the second search was over 0.05 eV lower at 5 (at worst by 0.08 eV, for Mg–La at 2.2 Å, or 4% of its energy of 2.11 eV), and the first at 4 (at worst by 0.12 eV, for Br–Zr at 2 Å, or 7.1% of its energy of -1.67 eV). At 24 test geometries of 12 pairs, a much finer grid, exact integrals on the same density, and dropping fewer nearly dependent functions each moved r²SCAN's repulsion by at most 0.004 eV, and at most 0.7%.", "lab_check": "This sort of pair hasn't been checked against measurements, which we have only for pairs of noble gases. Pairs of noble gases missed our check against 26 curves of 14 pairs, which were fitted to the scattering of fast beams between 1954 and 1974, and mostly come from one review (Leonas, Sov. Phys. Usp. 15, 266 (1973)). At the middles of those curves, from 0.4 to 78 eV, r²SCAN's closest approach is off by a mean 5.4% (the mark was 5%, the signed mean is +3.7% and the worst 13%), CCSD(T)'s by 5.4% and the ZBL formula's by 9.7%. In its changes between pairs, of a mean 0.61 Å, r²SCAN is off by 21% (the mark was a third), with the right sign in 219 of the 222 over 0.1 Å.", "free_atoms_in_r²SCAN": {"Al": {"spin": 1, "highest_filled_level_eV": -3.33}, "S": {"spin": 2, "highest_filled_level_eV": -6.39}}, "energies_eV": [{"distance_Å": 0.125, "r²SCAN": 10564.1, "LDA": 10549.0, "PBE0": 10563.4, "ωB97M-V": 10567.1, "Hartree–Fock": 10579.2, "MP2": 10566.9, "CCSD(T)": 10569.0, "ZBL": 10075.8, "Kr–C": 10429.5, "Molière": 9979.0}, {"distance_Å": 0.15, "r²SCAN": 7755.4, "LDA": 7741.1, "PBE0": 7754.8, "ωB97M-V": 7758.4, "Hartree–Fock": 7769.7, "MP2": 7758.6, "CCSD(T)": 7760.4, "ZBL": 7337.1, "Kr–C": 7625.4, "Molière": 7306.7}, {"distance_Å": 0.2, "r²SCAN": 4521.8, "LDA": 4509.8, "PBE0": 4520.8, "ωB97M-V": 4523.9, "Hartree–Fock": 4532.3, "MP2": 4523.6, "CCSD(T)": 4524.9, "ZBL": 4273.2, "Kr–C": 4498.5, "Molière": 4330.1}, {"distance_Å": 0.25, "r²SCAN": 2840.9, "LDA": 2830.7, "PBE0": 2839.8, "ωB97M-V": 2842.2, "Hartree–Fock": 2848.8, "MP2": 2841.5, "CCSD(T)": 2842.4, "ZBL": 2699.8, "Kr–C": 2891.0, "Molière": 2811.5}, {"distance_Å": 0.3, "r²SCAN": 1906.0, "LDA": 1897.2, "PBE0": 1905.0, "ωB97M-V": 1907.1, "Hartree–Fock": 1911.9, "MP2": 1906.3, "CCSD(T)": 1907.0, "ZBL": 1800.9, "Kr–C": 1964.0, "Molière": 1943.5}, {"distance_Å": 0.35, "r²SCAN": 1356.6, "LDA": 1348.3, "PBE0": 1355.5, "ωB97M-V": 1357.3, "Hartree–Fock": 1362.2, "MP2": 1356.9, "CCSD(T)": 1357.5, "ZBL": 1250.2, "Kr–C": 1387.2, "Molière": 1405.8}, {"distance_Å": 0.4, "r²SCAN": 1019.1, "LDA": 1011.2, "PBE0": 1018.1, "ωB97M-V": 1019.5, "Hartree–Fock": 1025.3, "MP2": 1019.6, "CCSD(T)": 1020.2, "ZBL": 895.3, "Kr–C": 1008.7, "Molière": 1051.6}, {"distance_Å": 0.45, "r²SCAN": 770.5, "LDA": 764.0, "PBE0": 769.9, "ωB97M-V": 770.8, "Hartree–Fock": 776.8, "MP2": 770.9, "CCSD(T)": 771.6, "ZBL": 657.5, "Kr–C": 750.5, "Molière": 806.8}, {"distance_Å": 0.5, "r²SCAN": 567.9, "LDA": 562.6, "PBE0": 567.2, "ωB97M-V": 568.0, "Hartree–Fock": 572.3, "MP2": 567.4, "CCSD(T)": 568.0, "ZBL": 493.0, "Kr–C": 568.8, "Molière": 631.1}, {"distance_Å": 0.6, "r²SCAN": 320.6, "LDA": 317.0, "PBE0": 320.4, "ωB97M-V": 320.9, "Hartree–Fock": 323.9, "MP2": 320.1, "CCSD(T)": 320.6, "ZBL": 291.3, "Kr–C": 341.6, "Molière": 402.6}, {"distance_Å": 0.7, "r²SCAN": 193.1, "LDA": 190.3, "PBE0": 193.1, "ωB97M-V": 193.5, "Hartree–Fock": 196.0, "MP2": 192.8, "CCSD(T)": 193.2, "ZBL": 181.2, "Kr–C": 215.1, "Molière": 266.9}, {"distance_Å": 0.8, "r²SCAN": 123.1, "LDA": 120.8, "PBE0": 123.2, "ωB97M-V": 123.4, "Hartree–Fock": 125.8, "MP2": 122.9, "CCSD(T)": 123.3, "ZBL": 117.0, "Kr–C": 140.5, "Molière": 181.5}, {"distance_Å": 0.9, "r²SCAN": 81.81, "LDA": 79.83, "PBE0": 81.91, "ωB97M-V": 82.05, "Hartree–Fock": 84.37, "MP2": 81.74, "CCSD(T)": 82.1, "ZBL": 77.88, "Kr–C": 94.47, "Molière": 125.6}, {"distance_Å": 1.0, "r²SCAN": 55.65, "LDA": 53.94, "PBE0": 55.74, "ωB97M-V": 55.82, "Hartree–Fock": 58.08, "MP2": 55.64, "CCSD(T)": 55.98, "ZBL": 53.05, "Kr–C": 65.04, "Molière": 88.18}, {"distance_Å": 1.1, "r²SCAN": 37.61, "LDA": 36.1, "PBE0": 37.69, "ωB97M-V": 37.73, "Hartree–Fock": 39.94, "MP2": 37.63, "CCSD(T)": 37.96, "ZBL": 36.85, "Kr–C": 45.63, "Molière": 62.55}, {"distance_Å": 1.2, "r²SCAN": 24.38, "LDA": 23.0, "PBE0": 24.44, "ωB97M-V": 24.46, "Hartree–Fock": 26.58, "MP2": 24.36, "CCSD(T)": 24.71, "ZBL": 26.02, "Kr–C": 32.51, "Molière": 44.75}, {"distance_Å": 1.3, "r²SCAN": 14.57, "LDA": 13.35, "PBE0": 14.64, "ωB97M-V": 14.66, "Hartree–Fock": 16.65, "MP2": 14.54, "CCSD(T)": 14.9, "ZBL": 18.65, "Kr–C": 23.45, "Molière": 32.24}, {"distance_Å": 1.4, "r²SCAN": 7.532, "LDA": 6.475, "PBE0": 7.643, "ωB97M-V": 7.648, "Hartree–Fock": 9.508, "MP2": 7.516, "CCSD(T)": 7.884, "ZBL": 13.54, "Kr–C": 17.09, "Molière": 23.37}, {"distance_Å": 1.5, "r²SCAN": 2.692, "LDA": 1.775, "PBE0": 2.843, "ωB97M-V": 2.846, "Hartree–Fock": 4.598, "MP2": 2.71, "CCSD(T)": 3.077, "ZBL": 9.946, "Kr–C": 12.56, "Molière": 17.03}, {"distance_Å": 1.6, "r²SCAN": -0.495, "LDA": -1.304, "PBE0": -0.31, "ωB97M-V": -0.307, "Hartree–Fock": 1.374, "MP2": -0.438, "CCSD(T)": -0.08, "ZBL": 7.39, "Kr–C": 9.29, "Molière": 12.46}, {"distance_Å": 1.8, "r²SCAN": -3.647, "LDA": -4.335, "PBE0": -3.421, "ωB97M-V": -3.416, "Hartree–Fock": -1.775, "MP2": -3.529, "CCSD(T)": -3.197, "ZBL": 4.205, "Kr–C": 5.169, "Molière": 6.75}], "closest_approach": {"about": "The turning point of a head-on collision with that energy in the centre-of-mass frame, by interpolating each method's energies.", "values": [{"energy_eV": 1, "distance_Å": {"r²SCAN": 1.547, "LDA": 1.521, "PBE0": 1.552, "ωB97M-V": 1.552, "Hartree–Fock": 1.615, "MP2": 1.548, "CCSD(T)": 1.56, "ZBL": 2.375, "Kr–C": 2.388, "Molière": 2.447}, "formulas'_errors_in_%_of_r²SCAN's_distance": {"ZBL": 53.5, "Kr–C": 54.4, "Molière": 58.2}, "of_the_methods_but_Hartree–Fock": {"spread_in_%_of_r²SCAN's_distance": 2.5, "against_ZBL": "all stop the atoms closer together"}}, {"energy_eV": 3, "distance_Å": {"r²SCAN": 1.492, "LDA": 1.47, "PBE0": 1.496, "ωB97M-V": 1.496, "Hartree–Fock": 1.544, "MP2": 1.493, "CCSD(T)": 1.502, "ZBL": 1.926, "Kr–C": 1.991, "Molière": 2.071}, "formulas'_errors_in_%_of_r²SCAN's_distance": {"ZBL": 29.1, "Kr–C": 33.4, "Molière": 38.8}, "of_the_methods_but_Hartree–Fock": {"spread_in_%_of_r²SCAN's_distance": 2.2, "against_ZBL": "all stop the atoms closer together"}}, {"energy_eV": 10, "distance_Å": {"r²SCAN": 1.361, "LDA": 1.344, "PBE0": 1.362, "ωB97M-V": 1.362, "Hartree–Fock": 1.392, "MP2": 1.36, "CCSD(T)": 1.366, "ZBL": 1.498, "Kr–C": 1.575, "Molière": 1.671}, "formulas'_errors_in_%_of_r²SCAN's_distance": {"ZBL": 10.1, "Kr–C": 15.8, "Molière": 22.8}, "of_the_methods_but_Hartree–Fock": {"spread_in_%_of_r²SCAN's_distance": 1.6, "against_ZBL": "all stop the atoms closer together"}}, {"energy_eV": 30, "distance_Å": {"r²SCAN": 1.154, "LDA": 1.143, "PBE0": 1.154, "ωB97M-V": 1.154, "Hartree–Fock": 1.171, "MP2": 1.154, "CCSD(T)": 1.156, "ZBL": 1.159, "Kr–C": 1.224, "Molière": 1.322}, "formulas'_errors_in_%_of_r²SCAN's_distance": {"ZBL": 0.4, "Kr–C": 6.1, "Molière": 14.6}, "of_the_methods_but_Hartree–Fock": {"spread_in_%_of_r²SCAN's_distance": 1.2, "against_ZBL": "all stop the atoms closer together"}}, {"energy_eV": 100, "distance_Å": {"r²SCAN": 0.85, "LDA": 0.845, "PBE0": 0.85, "ωB97M-V": 0.851, "Hartree–Fock": 0.856, "MP2": 0.85, "CCSD(T)": 0.85, "ZBL": 0.838, "Kr–C": 0.885, "Molière": 0.964}, "formulas'_errors_in_%_of_r²SCAN's_distance": {"ZBL": -1.4, "Kr–C": 4.2, "Molière": 13.4}, "of_the_methods_but_Hartree–Fock": {"spread_in_%_of_r²SCAN's_distance": 0.7, "against_ZBL": "all stop the atoms farther apart"}}, {"energy_eV": 300, "distance_Å": {"r²SCAN": 0.612, "LDA": 0.61, "PBE0": 0.612, "ωB97M-V": 0.613, "Hartree–Fock": 0.615, "MP2": 0.612, "CCSD(T)": 0.612, "ZBL": 0.594, "Kr–C": 0.627, "Molière": 0.671}, "formulas'_errors_in_%_of_r²SCAN's_distance": {"ZBL": -3.0, "Kr–C": 2.4, "Molière": 9.5}, "of_the_methods_but_Hartree–Fock": {"spread_in_%_of_r²SCAN's_distance": 0.4, "against_ZBL": "all stop the atoms farther apart"}}, {"energy_eV": 1000, "distance_Å": {"r²SCAN": 0.4034, "LDA": 0.402, "PBE0": 0.4032, "ωB97M-V": 0.4034, "Hartree–Fock": 0.4045, "MP2": 0.4035, "CCSD(T)": 0.4036, "ZBL": 0.383, "Kr–C": 0.4014, "Molière": 0.4092}, "formulas'_errors_in_%_of_r²SCAN's_distance": {"ZBL": -5.1, "Kr–C": -0.5, "Molière": 1.4}, "of_the_methods_but_Hartree–Fock": {"spread_in_%_of_r²SCAN's_distance": 0.4, "against_ZBL": "all stop the atoms farther apart"}}, {"energy_eV": 3000, "distance_Å": {"r²SCAN": 0.2437, "LDA": 0.2433, "PBE0": 0.2437, "ωB97M-V": 0.2438, "Hartree–Fock": 0.244, "MP2": 0.2437, "CCSD(T)": 0.2438, "ZBL": 0.2379, "Kr–C": 0.2455, "Molière": 0.2419}, "formulas'_errors_in_%_of_r²SCAN's_distance": {"ZBL": -2.4, "Kr–C": 0.7, "Molière": -0.7}, "of_the_methods_but_Hartree–Fock": {"spread_in_%_of_r²SCAN's_distance": 0.2, "against_ZBL": "all stop the atoms farther apart"}}]}, "momentum_transfer_cross_section": {"about": "The classical scattering integral of 1 − cos θ over the impact area, at that energy in the centre-of-mass frame, by our own quadrature. A calculated curve counts only where it's positive, so the pair's attraction is left out. The nuclear stopping is the energy that the moving atom loses to one at rest, integrated over the impact area, and so is that area times half its loss in a head-on collision. It's for the elements' mean masses, and leaves out electronic stopping.", "values": [{"energy_eV": 100, "area_Å²": {"r²SCAN": 2.86, "LDA": 2.82, "PBE0": 2.86, "ωB97M-V": 2.86, "Hartree–Fock": 2.92, "MP2": 2.86, "CCSD(T)": 2.87, "ZBL": 2.72, "Kr–C": 3.04, "Molière": 3.61}, "formulas'_errors_in_%_of_r²SCAN's_area": {"ZBL": -4.9, "Kr–C": 6.5, "Molière": 26.2}, "nuclear_stopping": {"Al on S": {"energy_in_the_laboratory_eV": 184, "eV_Å²": {"r²SCAN": 261.0, "ZBL": 249.0}}, "S on Al": {"energy_in_the_laboratory_eV": 219, "eV_Å²": {"r²SCAN": 311.0, "ZBL": 296.0}}}}, {"energy_eV": 300, "area_Å²": {"r²SCAN": 1.51, "LDA": 1.49, "PBE0": 1.51, "ωB97M-V": 1.51, "Hartree–Fock": 1.52, "MP2": 1.51, "CCSD(T)": 1.51, "ZBL": 1.43, "Kr–C": 1.59, "Molière": 1.87}, "formulas'_errors_in_%_of_r²SCAN's_area": {"ZBL": -5.3, "Kr–C": 5.7, "Molière": 23.9}, "nuclear_stopping": {"Al on S": {"energy_in_the_laboratory_eV": 552, "eV_Å²": {"r²SCAN": 413.0, "ZBL": 391.0}}, "S on Al": {"energy_in_the_laboratory_eV": 656, "eV_Å²": {"r²SCAN": 491.0, "ZBL": 465.0}}}}, {"energy_eV": 1000, "area_Å²": {"r²SCAN": 0.697, "LDA": 0.692, "PBE0": 0.696, "ωB97M-V": 0.697, "Hartree–Fock": 0.7, "MP2": 0.696, "CCSD(T)": 0.697, "ZBL": 0.628, "Kr–C": 0.696, "Molière": 0.759}, "formulas'_errors_in_%_of_r²SCAN's_area": {"ZBL": -9.8, "Kr–C": -0.1, "Molière": 9.0}, "nuclear_stopping": {"Al on S": {"energy_in_the_laboratory_eV": 1842, "eV_Å²": {"r²SCAN": 637.0, "ZBL": 574.0}}, "S on Al": {"energy_in_the_laboratory_eV": 2188, "eV_Å²": {"r²SCAN": 757.0, "ZBL": 682.0}}}}, {"energy_eV": 3000, "area_Å²": {"r²SCAN": 0.28, "LDA": 0.279, "PBE0": 0.28, "ωB97M-V": 0.28, "Hartree–Fock": 0.281, "MP2": 0.28, "CCSD(T)": 0.28, "ZBL": 0.262, "Kr–C": 0.284, "Molière": 0.285}, "formulas'_errors_in_%_of_r²SCAN's_area": {"ZBL": -6.5, "Kr–C": 1.3, "Molière": 2.0}, "nuclear_stopping": {"Al on S": {"energy_in_the_laboratory_eV": 5525, "eV_Å²": {"r²SCAN": 767.0, "ZBL": 718.0}}, "S on Al": {"energy_in_the_laboratory_eV": 6565, "eV_Å²": {"r²SCAN": 912.0, "ZBL": 853.0}}}}]}, "electronic_states": {"about": "In r²SCAN. The screening is the energy as a share of the bare nuclei's repulsion. The spin is the excess of electrons with one spin over those with the other, or 2S. Where S² is well over S(S + 1), the determinant mixes several spin states, and its spin needn't be the true ground state's. Other methods' spins are given where their lowest configuration's differs. A dipole is positive if the second atom's end is. The next configuration's energy is over the lowest's, and is given only where one that was run lies within 1 eV. It has to differ in its numbers of σ, π, δ or φ electrons, or of doubly filled orbitals.", "values": [{"distance_Å": 0.125, "screening": 0.441, "electrons": "14 σ, 12 π, 3 δ", "spin": 1, "S²": 0.75, "highest_filled_level_eV": -4.28, "dipole_D": 1.8, "starts_tried": 7}, {"distance_Å": 0.15, "screening": 0.388, "electrons": "14 σ, 12 π, 3 δ", "spin": 1, "S²": 0.75, "highest_filled_level_eV": -4.73, "dipole_D": 1.86, "starts_tried": 7}, {"distance_Å": 0.2, "screening": 0.302, "electrons": "14 σ, 12 π, 3 δ", "spin": 1, "S²": 0.75, "highest_filled_level_eV": -5.49, "dipole_D": 2.02, "starts_tried": 7}, {"distance_Å": 0.25, "screening": 0.237, "electrons": "14 σ, 12 π, 3 δ", "spin": 1, "S²": 0.75, "highest_filled_level_eV": -6.09, "dipole_D": 2.1, "starts_tried": 8}, {"distance_Å": 0.3, "screening": 0.191, "electrons": "14 σ, 12 π, 3 δ", "spin": 1, "S²": 1.48, "highest_filled_level_eV": -5.06, "dipole_D": 0.38, "spin_in_other_methods": {"ωB97M-V": 3, "Hartree–Fock": 3, "MP2": 3, "CCSD(T)": 3}, "next_configuration_eV": 0.17, "starts_tried": 14}, {"distance_Å": 0.35, "screening": 0.159, "electrons": "15 σ, 12 π, 2 δ", "spin": 3, "S²": 3.76, "highest_filled_level_eV": -6.13, "dipole_D": 0.88, "next_configuration_eV": 0.72, "starts_tried": 19}, {"distance_Å": 0.4, "screening": 0.136, "electrons": "15 σ, 12 π, 2 δ", "spin": 3, "S²": 3.76, "highest_filled_level_eV": -6.59, "dipole_D": -0.06, "starts_tried": 18}, {"distance_Å": 0.45, "screening": 0.116, "electrons": "16 σ, 12 π, 1 δ", "spin": 1, "S²": 0.9, "highest_filled_level_eV": -3.9, "dipole_D": -1.41, "next_configuration_eV": 0.27, "starts_tried": 13}, {"distance_Å": 0.5, "screening": 0.0948, "electrons": "17 σ, 12 π", "spin": 1, "S²": 0.75, "highest_filled_level_eV": -4.91, "dipole_D": -0.27, "starts_tried": 13}, {"distance_Å": 0.6, "screening": 0.0642, "electrons": "17 σ, 12 π", "spin": 1, "S²": 0.75, "highest_filled_level_eV": -4.61, "dipole_D": -0.27, "starts_tried": 7}, {"distance_Å": 0.7, "screening": 0.0451, "electrons": "17 σ, 12 π", "spin": 1, "S²": 0.76, "highest_filled_level_eV": -4.15, "dipole_D": -0.09, "starts_tried": 8}, {"distance_Å": 0.8, "screening": 0.0329, "electrons": "17 σ, 12 π", "spin": 1, "S²": 0.76, "highest_filled_level_eV": -3.76, "dipole_D": 0.19, "starts_tried": 6}, {"distance_Å": 0.9, "screening": 0.0246, "electrons": "17 σ, 12 π", "spin": 1, "S²": 0.76, "highest_filled_level_eV": -3.58, "dipole_D": 0.38, "starts_tried": 6}, {"distance_Å": 1.0, "screening": 0.0186, "electrons": "17 σ, 12 π", "spin": 1, "S²": 0.76, "highest_filled_level_eV": -3.64, "dipole_D": 0.32, "starts_tried": 6}, {"distance_Å": 1.1, "screening": 0.0138, "electrons": "17 σ, 12 π", "spin": 1, "S²": 0.76, "highest_filled_level_eV": -3.96, "dipole_D": -0.04, "starts_tried": 6}, {"distance_Å": 1.2, "screening": 0.00977, "electrons": "17 σ, 12 π", "spin": 1, "S²": 0.76, "highest_filled_level_eV": -4.44, "dipole_D": -0.62, "starts_tried": 6}, {"distance_Å": 1.3, "screening": 0.00632, "electrons": "17 σ, 12 π", "spin": 1, "S²": 0.76, "highest_filled_level_eV": -4.95, "dipole_D": -1.25, "starts_tried": 6}, {"distance_Å": 1.4, "screening": 0.00352, "electrons": "17 σ, 12 π", "spin": 1, "S²": 0.75, "highest_filled_level_eV": -5.37, "dipole_D": -1.79, "starts_tried": 5}, {"distance_Å": 1.5, "screening": 0.00135, "electrons": "17 σ, 12 π", "spin": 1, "S²": 0.75, "highest_filled_level_eV": -5.71, "dipole_D": -2.24, "starts_tried": 5}, {"distance_Å": 1.6, "screening": -0.000264, "electrons": "17 σ, 12 π", "spin": 1, "S²": 0.75, "highest_filled_level_eV": -5.97, "dipole_D": -2.61, "starts_tried": 6}, {"distance_Å": 1.8, "screening": -0.00219, "electrons": "17 σ, 12 π", "spin": 1, "S²": 0.76, "highest_filled_level_eV": -6.36, "dipole_D": -3.26, "starts_tried": 6}]}, "convergence_with_the_basis": [{"distance_Å": 0.25, "r²SCAN_eV": {"double_zeta": 2864.3, "triple_zeta": 2840.9, "quadruple_zeta": 2839.3}, "triple_over_quadruple_in_%": 0.1}, {"distance_Å": 0.6, "r²SCAN_eV": {"double_zeta": 322.2, "triple_zeta": 320.6, "quadruple_zeta": 320.5}, "triple_over_quadruple_in_%": 0.0}, {"distance_Å": 1.2, "r²SCAN_eV": {"double_zeta": 24.61, "triple_zeta": 24.38, "quadruple_zeta": 24.36}, "triple_over_quadruple_in_%": 0.1}, {"distance_Å": 1.5, "r²SCAN_eV": {"double_zeta": 2.775, "triple_zeta": 2.692, "quadruple_zeta": 2.689}, "triple_over_quadruple_in_%": 0.1}], "against_VASP": {"about": "How close VASP's PAW files can come. These are other runs than those above: r²SCAN without spin and with Fermi smearing of 0.3 eV, for the pair and its atoms, so that both codes treat spin and occupations alike. The values are free energies. VASP had its PBE-made files, a cubic box of 11 Å and the stated cutoff. Its error is against PySCF with all electrons, and includes those of its frozen cores, its overlapping spheres, its cutoff and its box, and that of PySCF's basis. The box's reached 3.5% in tests with Cs, at 3 eV. VASP's error is given as a percentage only where the all-electron repulsion is over 3 eV. A null is a run that didn't converge or finish, as VASP's may not where its spheres overlap far.", "values": [{"distance_Å": 0.7, "all_electrons_eV": 193.1, "VASP_eV": {"Al and S at 400 eV": 143.1, "Al_sv_GW and S_h at 900 eV": 136.1}, "error_in_%": {"Al and S at 400 eV": -25.9, "Al_sv_GW and S_h at 900 eV": -29.5}}, {"distance_Å": 0.8, "all_electrons_eV": 123.0, "VASP_eV": {"Al and S at 400 eV": 104.9, "Al_sv_GW and S_h at 900 eV": 93.41}, "error_in_%": {"Al and S at 400 eV": -14.7, "Al_sv_GW and S_h at 900 eV": -24.1}}, {"distance_Å": 0.9, "all_electrons_eV": 81.75, "VASP_eV": {"Al and S at 400 eV": 77.78, "Al_sv_GW and S_h at 900 eV": 70.63}, "error_in_%": {"Al and S at 400 eV": -4.9, "Al_sv_GW and S_h at 900 eV": -13.6}}, {"distance_Å": 1.0, "all_electrons_eV": 55.57, "VASP_eV": {"Al and S at 400 eV": 56.53, "Al_sv_GW and S_h at 900 eV": 53.04}, "error_in_%": {"Al and S at 400 eV": 1.7, "Al_sv_GW and S_h at 900 eV": -4.6}}, {"distance_Å": 1.1, "all_electrons_eV": 37.52, "VASP_eV": {"Al and S at 400 eV": 38.98, "Al_sv_GW and S_h at 900 eV": 37.54}, "error_in_%": {"Al and S at 400 eV": 3.9, "Al_sv_GW and S_h at 900 eV": 0.0}}, {"distance_Å": 1.2, "all_electrons_eV": 24.29, "VASP_eV": {"Al and S at 400 eV": 25.02, "Al_sv_GW and S_h at 900 eV": 24.52}, "error_in_%": {"Al and S at 400 eV": 3.0, "Al_sv_GW and S_h at 900 eV": 0.9}}, {"distance_Å": 1.3, "all_electrons_eV": 14.51, "VASP_eV": {"Al and S at 400 eV": 14.71, "Al_sv_GW and S_h at 900 eV": 14.59}, "error_in_%": {"Al and S at 400 eV": 1.4, "Al_sv_GW and S_h at 900 eV": 0.6}}, {"distance_Å": 1.4, "all_electrons_eV": 7.495, "VASP_eV": {"Al and S at 400 eV": 7.49, "Al_sv_GW and S_h at 900 eV": 7.501}, "error_in_%": {"Al and S at 400 eV": -0.1, "Al_sv_GW and S_h at 900 eV": 0.1}}, {"distance_Å": 1.5, "all_electrons_eV": 2.673, "VASP_eV": {"Al and S at 400 eV": 2.627, "Al_sv_GW and S_h at 900 eV": 2.662}}, {"distance_Å": 1.6, "all_electrons_eV": -0.505, "VASP_eV": {"Al and S at 400 eV": -0.546, "Al_sv_GW and S_h at 900 eV": -0.517}}, {"distance_Å": 1.8, "all_electrons_eV": -3.679, "VASP_eV": {"Al and S at 400 eV": -3.701, "Al_sv_GW and S_h at 900 eV": -3.688}}]}, "run_times": ["a free atom's levels in PySCF, in r²SCAN and then Hartree–Fock, to choose its frozen core, 2 runs (1 atoms): 2 to 3 s each on 16 vCPUs (AMD EPYC).", "all-electron runs of a free atom in PySCF: a search of its configurations in r²SCAN, and then LDA, PBE0, ωB97M-V, Hartree–Fock, MP2 and CCSD(T), 2 runs (1 atoms): 21 to 30 s each on 16 vCPUs (AMD EPYC).", "all-electron runs of the pair at each distance in PySCF: a search of its configurations in r²SCAN, and then LDA, PBE0, ωB97M-V, Hartree–Fock, MP2 and CCSD(T) (2 atoms): 1,465 s on 16 vCPUs (AMD EPYC).", "a search of the pair's configurations, in all-electron Hartree–Fock in PySCF (2 atoms): 52 s on 16 vCPUs (AMD EPYC).", "all-electron r²SCAN single points without spin in PySCF, of the pair and its atoms (2 atoms): 29 s on 16 vCPUs (AMD EPYC)."]}